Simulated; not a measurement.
{"formula": "Pt4AlSi3", "space_group": "Pm", "property": "surface energy and work function", "of": {"face": "(0 1 1)", "terminations": ["2 Si, with 2 Pt at 0.85 Å beneath it as cut", "AlSi, with 2 Pt at 0.86 Å beneath it as cut"]}, "method": {"name": "r²SCAN on a slab", "program": "dft", "known_error": "In our r²SCAN tests, work functions were 0.2 eV too low on average and up to 0.7 (37 faces of 16 crystals), and five elements' mean surface energies within 21% of measurement; compounds' are untested."}, "notes": ["The surface stress is rough: in our test on one face of a metal, it went from 0.8 to 1.9 N/m with the mesh and the thickness.", "The cut breaks 15.3 Pt–Si (2.44 to 2.68 Å), 5.1 Pt–Al (2.49 to 2.63 Å), 5.1 Pt–Pt (2.92 to 2.99 Å) and 2.6 Al–Si (2.84 Å) bonds per nm², for the two new faces together.", "The slab's two sides differ, so its energy and stress are their means, and any pair of numbers is in the order of the terminations.", "The slab is bare and stoichiometric. A learned potential (PET-OMat) chose its cut and starting positions, from which r²SCAN relaxed it, with its middle held. A reconstruction may have been missed, and no other thickness was tried.", "The values leave out spin–orbit coupling."], "structure": {"cell": {"a": 5.579, "b": 3.603, "c": 6.026, "beta": 90.29}, "sites": [["Pt", "1a", 0, 0, 0], ["Pt", "1a", 0.4956, 0, 0.9005], ["Pt", "1b", -0.0022, 0.5, 0.3807], ["Pt", "1b", 0.4891, 0.5, 0.5045], ["Al", "1a", 0.8147, 0, 0.61], ["Si", "1a", 0.316, 0, 0.281], ["Si", "1b", 0.1676, 0.5, 0.7726], ["Si", "1b", 0.6761, 0.5, 0.1161]], "relaxed_in": "r²SCAN", "starting_structure": "a guess, made by putting other elements into another crystal's structure, and relaxing or resizing it with learned potentials", "slab": {"atoms": 32, "thickness_A": 12.4, "surface_cell": {"a": 5.58, "b": 7.02, "gamma": 90.2}}}, "values": {"mean_surface_energy_J_per_m2": 1.43, "work_function_eV": [4.9, 4.34], "mean_tensile_surface_stress_averaged_over_directions_N_per_m": 0.2, "outer_atoms_move_out_from_slab_middle_A": [{"Si": -0.19}, {"Si": -0.23, "Al": -0.23}]}, "ground_state": {"method": "r²SCAN", "program": "dft", "energy_above_hull_meV_per_atom": 0, "magnetic_order": "none"}, "run_times": {"this_property": ["The learned potential PET-OMat, first guess at the structure, which DFT may not use (8 atoms): 7 s on 4 vCPUs (AMD EPYC).", "The learned potential PET-OMat, screening and relaxations of candidate slabs, 3 runs (at most 112 atoms): from 55 s (1 face) to 4.1 min (15 faces) on 16 vCPUs (AMD EPYC), summing to 6.6 min.", "r²SCAN relaxation in a fixed cell, 5 runs (cell with vacuum): from 43 s (24 atoms, 60 k-points, 6 steps) to 3.0 min (48 atoms, 35 k-points, 7 steps) on 16 vCPUs (Intel Xeon), summing to 7.2 min.", "r²SCAN single point, 10 runs: from 21 s (8 atoms, 1,620 k-points) to 2.9 min (48 atoms, 80 k-points, cell with vacuum) on 16 vCPUs (Intel Xeon), summing to 14 min.", "Together these used 7.5 vCPU-hours.", "These runs were for 5 cuts of its faces together."]}}